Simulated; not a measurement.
{"formula": "CaLaAsSe", "space_group": "R3m", "property": "spin–orbit splittings at the band edges", "method": {"name": "r²SCAN with spin–orbit coupling", "program": "dft", "known_error": "In our tests on 11 semiconductors with no atom heavier than tellurium, r²SCAN's split-off energies were typically 5% under the measured ones (in Carrier and Wei, arXiv:cond-mat/0403409), while its gaps are usually too narrow, and its spin splittings have had only one test against measurement (Sakano et al., arXiv:1205.3005)."}, "notes": ["The bands, and so the gap, were made self-consistent with spin–orbit coupling, with no atom moved.", "Coordinates of k are in the reciprocal axes of the conventional cell."], "caution": "The crystal's structure or ground state is in some doubt; see the notes after the results.", "values": {"r²SCAN_gap_without_the_coupling_eV": 1.07, "r²SCAN_gap_with_the_coupling_eV": 0.98, "valence_top_at": "Γ", "conduction_bottom_at": "zone-boundary point k = (0, 0.5, 1)", "valence_split_off_energy_eV": 0.28, "valence_spin_splitting_meV": 0, "valence_spin_splitting_coefficient_α_eV_Å": "under 0.05", "conduction_spin_splitting_meV": 0, "conduction_spin_splitting_coefficient_α_eV_Å": 0.14}, "structure": {"cell": {"a": 4.316, "c": 20.843}, "sites": [["Ca", "3a", 0, 0, 0], ["La", "3a", 0, 0, 0.4926], ["As", "3a", 0, 0, 0.7477], ["Se", "3a", 0, 0, 0.2493]], "relaxed_in": "r²SCAN+rVV10", "starting_structure": "a calculated one from the Alexandria database"}, "ground_state": {"method": "r²SCAN+rVV10", "program": "dft", "energy_above_hull_meV_per_atom": 67, "magnetic_order": "none"}, "notes_on_the_results": {"notes": ["Without the coupling, the valence edge at Γ has three levels within 157 meV. With it, the second pair of levels there lies 80 meV lower than the first, and the third 351 meV lower. That fits one threefold level which the crystal field has split, with a split-off energy of 277 meV, though the levels' orbitals weren't examined.", "Without the coupling, the conduction edge isn't a threefold level that lies clear of the other bands, so it gets no split-off energy.", "Spins at the valence edge: the band's two branches lie within 1 meV of each other. Near Γ they have no splitting that is linear in k, or one with a coefficient under 0.05 eV Å.", "Spins at the conduction edge: the band's two branches lie within 1 meV of each other. Near the zone-boundary point k = (0, 0.5, 1) they part by 2αk, with a linear coefficient α of 0.14 eV Å along [1 0 0] and next to nothing across it. The spins keep mostly to one axis, roughly along [1 3 −1]. Their component along it makes up 99% of their squared length, with each direction of k weighted by its splitting squared. The points that are equivalent to it, or nearly, have other axes, and over them all the share is 35%. Rashba's pattern makes up 55% of the spins' squared length, with the same weights.", "The remaining notes are on the crystal's structure and ground state.", "At its size, the gap in r²SCAN+rVV10 is typically 20 to 40% too narrow, by our tests, and can be under half the real one."]}, "run_times": {"this_property": ["r²SCAN single point, 2 runs (4 atoms): 6 s (108 k-points) and 10 s (392 k-points) on 4 vCPUs (AMD EPYC).", "r²SCAN single point with band energies, 2 runs (4 atoms, 108 k-points): 7 s (bands at 8 k-points) and 10 s (bands at 68 k-points) on 4 vCPUs (AMD EPYC).", "r²SCAN+SOC single point with band energies (4 atoms, 108 k-points, with a search for the band edges over many further k-points): 12 s on 16 vCPUs (AMD EPYC).", "Together these used 5.4 vCPU-minutes."]}}